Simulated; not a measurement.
{"material": "amorphous Ge₁₄Se₄₇Te₃₉", "nominal_atomic_percent": {"Ge": 14.0, "Se": 47.0, "Te": 39.0}, "how_its_cells_were_made": "A learned potential (a NEP) cooled 6 melts of about 100 atoms (starting temperature 1200 K) at 0.7 K/ps, under 0.3 GPa, and another, PET-MAD, annealed them. VASP, in r²SCAN+rVV10 without spin, then relaxed each glass's atoms and volume at 0 K. The melts were cooled under a load, which was chosen to bring six trial glasses near their measured densities. So fast a quench leaves more disorder than a real glass has, and the composition may really crystallise or unmix.", "cell": "Number 5 of 6. One cell's values scatter about the glass's.", "atoms_in_the_cell": {"Ge": 14, "Se": 47, "Te": 39}, "structure": {"method": "A learned potential's quench, last relaxed in r²SCAN+rVV10 by our DFT code.", "cubic_cell_side_angstrom": 14.881, "positions_angstrom": {"Ge": [[12.06, 12.62, 11.4], [7.73, 5.87, 4.74], [10.42, 12.71, 13.98], [4.28, 11.28, 10.76], [8.29, 13.11, 4.32], [10.61, 8.71, 6.42], [7.88, 9.48, 3.77], [5.81, 13.29, 13.31], [12.17, 1.48, 7.56], [10.66, 9.34, 9.93], [9.36, 0.15, 7.19], [4.65, 3.49, 9.07], [8.75, 3.83, 14.57], [7.55, 6.85, 1.28]], "Se": [[2.05, 10.69, 10.24], [3.18, 2.43, 7.61], [6.75, 7.99, 5.23], [3.74, 13.15, 12.19], [12.43, 11.46, 13.46], [10.75, 14.39, 12.29], [13.91, 10.05, 2.04], [10.7, 3.69, 1.01], [10.26, 12.86, 2.98], [10.71, 0.5, 9.14], [3.1, 4.25, 10.73], [10.38, 11.66, 9.96], [5.47, 12.15, 8.89], [6.58, 11.46, 4.01], [5.26, 6.37, 1.51], [12.81, 1.78, 14.66], [9.32, 5.28, 6.46], [5.59, 9.5, 11.71], [0.85, 0.29, 2.44], [10.12, 9.97, 4.44], [6.04, 1.93, 10.38], [14.32, 0.51, 7.36], [8.96, 12.79, 6.61], [1.24, 1.08, 13.04], [5.92, 12.25, 0.58], [8.12, 6.06, 13.96], [8.61, 11.17, 13.48], [9.19, 2.53, 12.64], [7.46, 12.38, 11.85], [7.2, 3.01, 1.3], [7.75, 9.21, 1.39], [1.05, 9.69, 5.9], [3.04, 9.94, 0.85], [9.14, 6.07, 2.86], [10.89, 1.05, 5.6], [7.45, 1.53, 7.35], [14.14, 12.87, 10.32], [9.84, 8.05, 11.75], [11.19, 6.5, 5.73], [6.25, 0.66, 13.88], [14.35, 0.06, 14.28], [7.22, 0.26, 3.73], [2.33, 0.94, 4.19], [3.79, 8.84, 2.97], [9.07, 8.73, 8.22], [2.21, 13.35, 7.21], [12.87, 8.67, 9.34]], "Te": [[10.91, 5.19, 9.88], [8.33, 3.87, 10.44], [0.46, 6.74, 4.4], [5.9, 3.98, 4.85], [12.99, 6.11, 1.19], [3.23, 3.23, 1.11], [2.77, 6.98, 13.45], [1.39, 10.79, 12.76], [13.51, 14.46, 3.52], [4.11, 14.35, 8.6], [0.62, 7.12, 1.56], [14.7, 0.48, 9.89], [6.41, 5.27, 8.44], [11.64, 7.63, 13.62], [14.22, 3.28, 1.44], [11.67, 8.87, 1.32], [3.6, 6.66, 7.41], [3.14, 13.44, 4.81], [3.44, 10.05, 5.15], [12.98, 3.1, 3.98], [3.67, 5.55, 4.73], [0.38, 8.26, 12.88], [9.97, 14.44, 1.01], [5.18, 4.51, 14.5], [4.17, 13.79, 1.55], [4.29, 7.37, 11.16], [12.07, 3.85, 12.05], [9.3, 2.28, 2.81], [0.99, 3.6, 9.26], [12.78, 9.96, 7.14], [1.42, 3.52, 13.83], [4.57, 1.98, 12.5], [13.75, 11.72, 3.99], [14.51, 5.05, 11.46], [1.89, 12.05, 1.39], [12.72, 3.99, 7.96], [5.74, 0.07, 6.05], [1.01, 7.49, 7.49], [0.69, 3.99, 4.65]]}}, "density": {"method": "The volume that VASP's r²SCAN+rVV10 gave after the learned potential's quench.", "known_error": "It was about 4% under the measured density in 32 chalcogenide glasses and films.", "g_per_cm3": 4.89}, "thermal_conductivity": {"method": "Calculated by the harmonic theory of Allen and Feldman, in r²SCAN+rVV10 without spin, by our plane-wave PAW DFT code. That relaxed the cell's atoms again at its volume, to 0.003 eV/Å, and found its force constants by perturbation theory, at 300 eV and Γ. They were interpolated to 4×4×4 wavevectors, with the long-ranged forces of the Born charges. A mode's diffusivity sums its couplings to the others by the heat flux, and we gave that sum's delta function a Gaussian's standard deviation of 0.32 meV, which is four spacings of the lower half of the modes. The modes have Bose–Einstein statistics, and the structure is frozen at every temperature. Anharmonicity, the long free paths of sound waves, any electrons' heat and a film's interfaces are left out.", "known_error": "It usually reads low, and it failed its check on changes. For about 35 chalcogenide glasses and films at room temperature, it gave a median of about 0.75 of the measured value, and 0.6 to 1.15 for eight in ten. Most bulk selenides read about 0.7, as did Ge₂Sb₂Te₅, the best-measured film, while one laboratory's films and two Te-rich glasses mostly read high. It followed the changes among bulk Ge–Ga–Se glasses, but among like tellurides it did worse than assuming none. Other temperatures are unchecked, and many such glasses soften or crystallise below 600 K.", "at_300_k_w_per_m_k": 0.141, "along_x_y_and_z_at_300_k_w_per_m_k": [0.14, 0.138, 0.145], "by_temperature_w_per_m_k": {"100 K": 0.131, "150 K": 0.137, "200 K": 0.139, "250 K": 0.14, "300 K": 0.141, "400 K": 0.142, "500 K": 0.142, "600 K": 0.142}}, "dielectric_response": {"method": "Perturbation theory in r²SCAN+rVV10 by our DFT code, on one shifted k-point, with the ions' part from the harmonic modes at Γ. One soft mode can dominate that part in a cell.", "known_error": "These weren't checked against measurements, and defect levels in a quenched cell's gap can inflate them. In 99 chalcogenide cells the electronic constant was a median 6% above that of a method in VASP, and the static one 9%. In this cell, the program warned that the k-points may be too few for this response.", "electronic_dielectric_constant": 11.6, "static_dielectric_constant": 22.6, "mean_born_charges_e": {"Ge": 2.58, "Se": -1.21, "Te": 0.53}}, "run_times": ["r²SCAN+rVV10 relaxation, perturbation theory with a field and Allen–Feldman sums in our DFT code (100 atoms): 2,990 s on 16 vCPUs (AMD EPYC)."]}